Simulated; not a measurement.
{"step": "N2H4* → 2 NH2*", "covered_by": "CO*, 10 in the cell, or 9.0 a nm²", "face": "Mo(321)", "about": "Part of a network of reactions for the thermal atomic layer deposition of Mo on itself. The slab was cut from the crystal at rev-vdW-DF2's lattice (a = 3.149 Å), and is 8.2 Å thick, with its lowest 45% of atoms held. It has narrow (110) terraces, between close-packed steps. In rev-vdW-DF2's tests of this slab with Cl, CO and an adatom, a finer k-mesh than the energies' moved an energy of adsorption by up to 0.02 eV (0.9%), a wider cell (where the site was the same) by 0.010 eV (0.5%), and more held layers by 0.007 eV (0.4%), where the percentages are of those energies' mean size.", "method": "Plane-wave PAW DFT in our DFT code. rev-vdW-DF2 made the structures and vibrations, from starts that learned potentials proposed, and r²SCAN+rVV10, optB88-vdW and RPBE are single points on those structures. optB88-vdW is close kin to rev-vdW-DF2, so their agreement shows little. RPBE has no dispersion, so it binds large fragments too weakly, to the slab and to each other. A star marks what is adsorbed. Energies are electronic, with no zero-point energy unless they say so. PET-MAD ran with D3 dispersion. The slab is Mo66, with its lowest 30 atoms held, in a cell of 1.11 nm² by 25 Å, with a dipole correction. Its k-mesh is 2×2 shifted for structures and 3×3 for energies, which are extrapolated from a Gaussian smearing of 0.2 eV. Each energy had a search for lower electronic states. rev-vdW-DF2's also tested for a magnet, and the other methods have spin only where it found one. In a bond or a structure the slab's atoms are marked (s) and the layer's (l), and z is from the slab's highest atom under the layer alone. Atoms count as bonded within 1.22 times the sum of their covalent radii plus 0.1 Å, and hollows of different stacking aren't told apart. Wavenumbers are with the slab held still, so by the reduced mass the stretch of a bond to one of its atoms is too low, by up to about half where that atom is much the lighter. The layer is held still too, so the stretch of a heavy atom's bond to one of its light atoms can be several times too low. The layer's copies are spectators, and whatever the equation names is added to them. Every structure has that same count, which stay whole on the slab but are arranged anew, and its energy is taken against the layer alone, as its own search arranged it, which needn't be the lowest way. What is added can squeeze the spectators into the rest of a small cell, which can cost more than on a wide face at this coverage. Only a metal atom that is added, bare or in a complex, may bond to spectators, and not if one of its ligands is their like. Any other bond to one counts as another species, and so as another step. Whether such a layer would form, or last at a process's temperature, isn't tested here. Each reactant and product is at its lowest found, in a cell of its own with the whole layer.", "the_layer_alone_in_rev-vdW-DF2": {"copies_by_their_bonds": {"C to 4 Mo; O to 1 Mo": 3, "C to 3 Mo; O to 2 Mo": 2, "C to 1 Mo": 2, "C to 2 Mo; O to 1 Mo": 1, "C to 3 Mo": 1, "C to 3 Mo; O to 1 Mo": 1}}, "search": "The learned potential PET-MAD began 18 scans and 40 guesses with the bonds half made, tried tops in 112 further arrangements of the spectators, and refined the lowest. Another search began from a low pose of N2H4* that DFT had relaxed. DFT tried only the lowest few paths, and a lower one may exist. Moves between sites, of the spectators too, are taken to be faster than the step.", "known_errors": ["Against 15 barriers of small molecules on Ru, Rh, Ir and NiAl, derived from measurements (three are those of functionals that match molecular beams, one of them RPBE), the mean absolute error was 0.41 eV (46% of the mean size) in rev-vdW-DF2, 0.50 (55%) in r²SCAN+rVV10, 0.35 (39%) in optB88-vdW and 0.16 (18%) in RPBE. On average rev-vdW-DF2 put the 7 from the gas 0.56 eV (77%) too low, the 5 splittings on the surface 0.29 eV (31%) too low and the 3 recombinations 0.28 eV (22%) too high. In rev-vdW-DF2, 29 differences between them of over 0.2 eV (0.87 on average) were 58% off, and 86% had the right sign. So rev-vdW-DF2 missed our pass mark (0.2 eV and 25%, with differences under 50% off and 85% right in sign). RPBE met it. Trends between faces are barely tested. No measured case had a halogen, a precursor or a large ligand, or was on Mo or a silicide.", "That check is of clean faces. Among spectators only two values were checked, water's binding among O on Ru and CO's barrier to burning among O on Rh (with 0.44 of a layer, against the measured 0.5), and the mean absolute error was 0.18 eV (20% of the mean size) in rev-vdW-DF2, 0.33 (37%) in r²SCAN+rVV10, 0.18 (21%) in optB88-vdW and 0.27 (30%) in RPBE. These are too few for a pass.", "A lower arrangement may exist. A fragment that is no step's reactant has seldom had such a start.", "Of 161 random states and tops on covered faces, a search twice as long from another seed found one lower by over 0.1 eV for 29 (18%), by 1.12 eV at most, and only a higher one for 25. It found one for 1 of the 2 that had none.", "In 14 random cases with no spin in the narrower cells, VASP's r²SCAN+rVV10 gave the saddles' heights over their two ends within 0.008 eV of this program's on average (1.0% of their mean size), and 0.04 eV at worst."], "outcome": "The top is a saddle that was converged on DFT's forces, with a negative curvature along its mode. DFT relaxations from its two sides gave the structures before and after it. Those could stop at 0.05 eV/Å, so either may be a shelf and no true minimum.", "top_above_the_reactants_eV": {"covered": {"rev-vdW-DF2": 0.43, "r²SCAN+rVV10": 0.51, "optB88-vdW": 0.39, "RPBE": 0.39, "range": "0.12 eV, 28% of their mean size (0.12 eV without RPBE)"}, "clean": {"rev-vdW-DF2": 0.15, "r²SCAN+rVV10": 0.21, "optB88-vdW": 0.12, "RPBE": 0.12}}, "top_above_the_free_molecule_eV": {"covered": {"r²SCAN+rVV10": -1.99, "optB88-vdW": -1.97, "RPBE": -0.87, "signs": "agree"}, "clean": {"rev-vdW-DF2": -1.72, "r²SCAN+rVV10": -1.85, "optB88-vdW": -1.73, "RPBE": -1.02}}, "top_above_the_products_eV": {"covered": {"rev-vdW-DF2": 2.08, "r²SCAN+rVV10": 2.28, "optB88-vdW": 2.06, "RPBE": 2.07, "range": "0.22 eV, 10% of their mean size (0.22 eV without RPBE)"}, "clean": {"rev-vdW-DF2": 3.62, "r²SCAN+rVV10": 3.94, "optB88-vdW": 3.64, "RPBE": 3.62}}, "reaction_energy_eV": {"covered": {"rev-vdW-DF2": -1.64, "r²SCAN+rVV10": -1.77, "optB88-vdW": -1.67, "RPBE": -1.67, "range": "0.13 eV, 8% of their mean size (0.13 eV without RPBE)", "signs": "agree"}, "clean": {"rev-vdW-DF2": -3.47, "r²SCAN+rVV10": -3.73, "optB88-vdW": -3.52, "RPBE": -3.5}}, "rise_of_the_top_from_the_clean_face_eV": {"r²SCAN+rVV10": -0.15, "optB88-vdW": -0.24, "RPBE": 0.14, "signs": "differ, but only by RPBE's"}, "rates": {"about": "By transition-state theory, at kT/h over the highest in free energy of the top and the two sides, with no tunnelling, diffusion or count of equivalent paths. Where two fragments meet, a constant is per site, and is to be multiplied by both coverages. The adsorbate's atoms vibrate harmonically on a rigid slab, with imaginary modes and those under 50 cm⁻¹ raised to that, which understates the entropy of what is loosely bound. They leave out the layer's own vibrations and the entropy of its arrangements.", "°C": [200, 300, 400], "forward": {"rev-vdW-DF2_zero_point_change_to_the_top_eV": -0.12, "rev-vdW-DF2_prefactor_over_the_top_at_300_°C_per_s": "1.4e+13", "log10_rate_constant_per_s": {"rev-vdW-DF2": [9.7, 10.4, 10.8], "r²SCAN+rVV10": [8.8, 9.7, 10.3], "optB88-vdW": [10.2, 10.8, 11.2], "RPBE": [10.1, 10.7, 11.2], "range": [1.4, 1.1, 0.9], "range_without_RPBE": [1.4, 1.1, 0.9]}}, "backward": {"rev-vdW-DF2_zero_point_change_to_the_top_eV": -0.04, "rev-vdW-DF2_prefactor_over_the_top_at_300_°C_per_s": "2.9e+13", "log10_rate_constant_per_s": {"rev-vdW-DF2": [-8.3, -4.5, -1.8], "r²SCAN+rVV10": [-10.5, -6.3, -3.3], "optB88-vdW": [-8.1, -4.3, -1.6], "RPBE": [-8.2, -4.4, -1.7], "range": [2.4, 2.0, 1.7], "range_without_RPBE": [2.4, 2.0, 1.7]}}, "from_the_gas": {"about": "Of an ideal gas that is trapped at every collision, and then either leaves or takes this step, on 15 sites a nm². It assumes a free way to where the path begins, which may be a ready hole in the layer, so the real chance may be orders of magnitude lower.", "collisions_per_site_and_s_at_10_Pa": [14000.0, 13000.0, 12000.0], "log10_chance_per_collision_if_the_way_in_is_free": {"rev-vdW-DF2": [0.0, 0.0, 0.0], "r²SCAN+rVV10": [0.0, 0.0, 0.0], "optB88-vdW": [0.0, 0.0, 0.0], "RPBE": [0.0, 0.0, 0.0], "range": [0.0, 0.0, 0.0], "range_without_RPBE": [0.0, 0.0, 0.0]}}}, "in_rev-vdW-DF2": {"apart": {"N2H4*": "N to 1 Mo (×2)", "NH2*": "N to 2 Mo"}, "along_the_path": {"before": {"eV_against_the_top_on_the_structures_mesh": -0.43, "parting_N1–N4_Å": 1.47, "bonded": "N to 1 Mo (×2)"}, "top": {"eV_against_the_top_on_the_structures_mesh": 0.0, "parting_N1–N4_Å": 1.85, "bonded": "N to 1 Mo (×2)"}, "after": {"eV_against_the_top_on_the_structures_mesh": -2.28, "parting_N1–N4_Å": 2.72, "bonded": "N to 2 Mo (×2)"}}, "at_the_top": {"bonds_to_the_slab_Å": {"N1–Mo(s)": [2.13], "N4–Mo(s)": [2.12]}, "own_bonds_Å": {"N1–H2": 1.03, "N1–H3": 1.03, "N4–H5": 1.03, "N4–H6": 1.03}, "bader_charge_e": -0.05, "bader_charges_e": {"N1": -0.83, "H2": 0.41, "H3": 0.41, "N4": -0.87, "H5": 0.42, "H6": 0.41}, "work_function_eV": {"the_layer_alone": 5.97, "with_it": 5.08}, "wavenumbers_cm-1": "507i 126 147 254 420 425 523 668 872 932 950 977 1436 1470 3282 3309 3398 3414", "to_the_nearest_spectators_Å": ["H3–O(l) 2.13", "H5–O(l) 2.28", "N1–C(l) 2.63"]}}, "doubts": ["The barrier to getting through the layer from the gas has no estimate here, and may be what limits this step."], "notes_on_the_results": {"doubts": ["The top is taken against the reactant's rearranged layer too."]}, "run_times": ["a search for a fragment's layers with the learned potential PET-MAD (110 atoms): 4,876 s on 16 vCPUs (AMD EPYC).", "anneals by molecular dynamics, and relaxations with a learned potential, and not DFT (86 atoms): 76 s on one shared H100.", "relaxations with a learned potential, and not DFT (86 atoms): 1 s on one shared H100.", "rev-vdW-DF2 relaxation of a slab in our DFT code, 5 runs (86 atoms): 159 to 327 s each on 16 vCPUs (AMD EPYC, Intel Xeon).", "rev-vdW-DF2 single point on a slab in our DFT code, with a search for lower electronic states, 5 runs (86 to 92 atoms): 34 to 473 s each on 16 vCPUs (AMD EPYC, Intel Xeon).", "a search for a fragment's poses with the learned potential PET-MAD (72 atoms): 180 s on 16 vCPUs (AMD EPYC).", "a search for a step's saddles with the learned potential PET-MAD, 3 runs (72 to 92 atoms): 996 to 1,972 s each on 16 vCPUs (AMD EPYC).", "a search for a fragment's poses among spectators with the learned potential PET-MAD (92 atoms): 620 s on 16 vCPUs (AMD EPYC).", "rev-vdW-DF2 search for a saddle and its ends in our DFT code, with the learned potential PET-MAD choosing the steps, 2 runs (92 atoms): 992 to 2,193 s each on 16 vCPUs (AMD EPYC, Intel Xeon).", "r²SCAN+rVV10 single point on a slab in our DFT code, with a search for lower electronic states, 3 runs (86 to 92 atoms): 167 to 337 s each on 16 vCPUs (AMD EPYC, Intel Xeon).", "optB88-vdW single point on a slab in our DFT code, with a search for lower electronic states, 3 runs (86 to 92 atoms): 77 to 109 s each on 16 vCPUs (AMD EPYC, Intel Xeon).", "RPBE single point on a slab in our DFT code, with a search for lower electronic states, 3 runs (86 to 92 atoms): 51 to 117 s each on 16 vCPUs (AMD EPYC, Intel Xeon).", "rev-vdW-DF2 force constants of an adsorbate by finite differences in our DFT code (92 atoms): 883 s on 16 vCPUs (AMD EPYC)."]}